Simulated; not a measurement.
{"formula": "MgNiTi2O6", "space_group": "R3", "property": "band gap", "method": {"name": "HSE06, without phonons or spin–orbit coupling", "program": "dft", "known_error": "In our tests on 44 magnetic insulators of 3d metals, HSE06 missed the measured gap, mostly an edge of absorption, by 0.7 eV on average, and was usually too wide."}, "notes": ["Whether the gap is direct is judged in the zone of the magnetic cell, which is twice as large as the crystal's primitive cell and folds its bands.", "Excitations within a partly filled d shell can absorb light far below this gap.", "The remaining notes are on the crystal's structure and ground state.", "r²SCAN+U can choose the wrong magnetic order, or give one to a crystal that really has none."], "structure": {"cell": {"a": 5.047, "c": 13.852}, "sites": [["Mg", "3a", 0, 0, 0], ["Ni", "3a", 0, 0, 0.2954], ["Ti", "3a", 0, 0, 0.5022], ["Ti", "3a", 0, 0, 0.7907], ["O", "9b", 0.0184, 0.6476, 0.0658], ["O", "9b", 0.0358, 0.3525, 0.559]], "relaxed_in": "r²SCAN+U (U = 2.4 eV on Ni and 1.4 eV on Ti)", "starting_structure": "a calculated one from the Materials Project"}, "values": {"band_gap_eV": 4.58, "gap_type": "direct", "least_direct_gap_eV": 4.58, "sizes_of_the_largest_moments_within_atomic_spheres_μB": {"Ni": 1.71}}, "ground_state": {"method": "r²SCAN+U", "program": "dft", "energy_above_hull_meV_per_atom": 0, "band_gap_eV": 3.53, "magnetic_order": "antiferromagnetic"}, "run_times": {"this_property": ["HSE06 single point with band energies (20 atoms, 32 k-points, bands at 2 k-points, spin-polarised): 49 s on 16 vCPUs (AMD EPYC)."]}}